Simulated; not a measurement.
{"formula": "BaV2F12", "space_group": "C2", "property": "band gap under pressure", "method": {"name": "r²SCAN+rVV10, from cells of slightly less and more volume with the shape and atoms relaxed, at 0 K", "program": "dft", "known_error": "In our tests of r²SCAN on nine mostly stiff crystals without moments, the gap's dE/d ln V was on average 1.0 eV from the measured one and its dE/dP 7 meV per GPa, though a soft crystal's error per GPa can be many times that."}, "notes": ["Its molecules, chains or layers are only weakly bound to one another, so the modulus, and any slope per GPa, is rough.", "The remaining notes are on the crystal's structure and ground state.", "The gap of a halide in r²SCAN+rVV10 is typically 25 to 35% too narrow, by our tests."], "caution": "Some of these results are doubtful; see the notes after them.", "structure": {"cell": {"a": 4.798, "b": 9.317, "c": 9.569, "beta": 100.89}, "sites": [["Ba", "2a", 0, 0, 0], ["V", "4c", 0.0091, 0.3045, 0.7324], ["F", "4c", 0.0845, 0.4492, 0.1508], ["F", "4c", 0.1315, 0.1642, 0.6443], ["F", "4c", 0.1946, 0.9138, 0.281], ["F", "4c", 0.2116, 0.3752, 0.4126], ["F", "4c", 0.2343, 0.2402, 0.9044], ["F", "4c", 0.2412, 0.6986, 0.787]], "relaxed_in": "r²SCAN+rVV10", "starting_structure": "a guess, made by putting other elements into another crystal's structure, and relaxing or resizing it with learned potentials"}, "values": {"gap_slope_with_pressure_meV_per_GPa": -8.8, "gap_slope_with_log_volume_eV": 0.19, "least_direct_gap_slope_with_log_volume_eV": 0.19, "hydrostatic_bulk_modulus_GPa": 22.1}, "ground_state": {"method": "r²SCAN+rVV10", "program": "dft", "energy_above_hull_meV_per_atom": 0, "band_gap_eV": 3.49, "magnetic_order": "none"}, "notes_on_the_results": {"notes": ["With 2% less and more volume (steps of 0.02 in ln V), and the shape and atoms relaxed, the pressure changes by +0.49 and −0.40 GPa, which is a bulk modulus of 22.1 GPa. Each 1% of volume changes a by 0.35%, b by 0.29% and c by 0.33%, and the angles too.", "The r²SCAN+rVV10 gap changes by −3 meV when squeezed and by +4 meV when stretched, so dE/d ln V is 0.19 eV and dE/dP is −8.8 meV per GPa.", "The gap stays direct, so the least direct gap has nearly the same slope.", "A slope of under 1 eV in the volume is within the method's error, so even its sign is unsure.", "The remaining notes are on the crystal's structure and ground state.", "The crystal's relaxation began in space group P1 with 15 atoms in the primitive cell, and ended within 0.03 Å of the higher symmetry of space group C2."]}, "run_times": {"this_property": ["r²SCAN+rVV10 relaxation in a fixed cell, 11 runs (15 atoms, 210 k-points): from 19 s (1 step) to 91 s (5 steps) on 16 vCPUs (AMD EPYC), summing to 8.9 min.", "r²SCAN+rVV10 single point with band energies, 3 runs (15 atoms, 60 k-points, bands at 93 k-points): 15 to 22 s each on 16 vCPUs (AMD EPYC), summing to 55 s.", "Together these used 2.6 vCPU-hours."]}}